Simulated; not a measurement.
{"formula": "Cu2CdGeTeS3", "space_group": "Cm", "property": "band gap's change with temperature", "method": {"name": "the non-adiabatic theory of Allen, Heine and Cardona, with r²SCAN's electrons and harmonic phonons from displaced atoms in a supercell, and a learned potential's thermal expansion", "program": "VASP 6.6.1, with our DFT code for the Born charges, the electronic permittivity and the expansion's effect on the gap; UPET 0.3.1 for the learned potentials; phonopy 4.13.0 to test the phonons; and our own scripts for the force constants, the longest polar waves, Fröhlich's estimate and the expansion", "known_error": "In our tests on tetrahedral group IV, III–V and II–VI semiconductors, 12 slopes near 300 K were typically 12% off measurement, mostly too gentle, and 15 zero-point shifts 40% off (most against the values in Miglio et al., arXiv:2011.12765), mostly too large in size, but other crystals may err far more: in LiH the method missed nearly all of the gap's measured fall from 0 to 300 K."}, "notes": ["Each shift, and each change of the cell, is from the static crystal, whose atoms are at rest. A band edge's shift is positive upward in energy. The edges' wave vectors are the ground state's, and a real or warm crystal may order its valleys otherwise. Excitons, spin–orbit coupling and the phonons' anharmonicity are left out.", "The thermal expansion is by the quasi-harmonic approximation to first order, in the learned potential PET-OMAD, on a structure that the potential relaxed and DFT didn't. Its strains are put on the cell that is given, and DFT gives their effect on the gap.", "Such potentials' expansions are typically 10 to 20% off measurement, and sometimes far more, and they often err on which axis expands more.", "The phonons were calculated in one supercell, of 64 atoms and with one wave vector for its electrons, and interpolated to a mesh of 16×16×14, with a correction for longer polar waves.", "The interpolation has the atoms' dipoles but not their quadrupoles, which overstates the piezoelectric coupling to sound, and can steepen the gap's fall by a few hundredths of a meV/K.", "With Te, spin–orbit coupling can change an edge and its shift.", "The real gap of some compounds of Cu widens with warming. If this is such a crystal, even the slope's sign may be wrong. After our tests, and with our DFT code, this method gave PbTe +0.03 meV/K in all and −0.08 at a fixed lattice, against a measured +0.3 to +0.5 (quoted in arXiv:1809.02643).", "Fröhlich's binding, αħω, is what the field of the polar phonons alone would give a carrier at its band edge, and is only for comparison. Its mass is the square of the mean of √m over directions and over the edge's bands, a polar phonon's energy from the edge.", "The gap at 300 K is the ground state's gap without spin–orbit coupling plus the shift, so it has that gap's error.", "The remaining notes are on the crystal's structure and ground state.", "r²SCAN puts Cu's and Ag's filled d levels too high, so such a compound's gap is typically 0.6 to 1.1 eV too narrow, and can close."], "structure": {"cell": {"a": 8.033, "b": 7.992, "c": 6.672, "beta": 125.58}, "sites": [["Cu", "4b", 0, 0.2234, 0], ["Cd", "2a", 0.4881, 0, 0.4547], ["Ge", "2a", 0.9656, 0, 0.4669], ["Te", "2a", 0.3575, 0, 0.7596], ["S", "2a", 0.8784, 0, 0.7346], ["S", "4b", 0.3474, 0.2754, 0.2073]], "relaxed_in": "r²SCAN", "starting_structure": "a calculated one from the Open Quantum Materials Database"}, "values": {"slope_at_300_K_meV_per_K": -0.27, "zero_point_shift_meV": -65, "shift_at_300_K_meV": -113, "change_from_0_to_300_K_meV": -48, "band_gap_at_300_K_in_r²SCAN_eV": 0.39, "by_vibrations_at_a_fixed_lattice": {"slope_at_300_K_meV_per_K": -0.15, "zero_point_shift_meV": -42, "shift_at_300_K_meV": -68}, "by_thermal_expansion": {"slope_at_300_K_meV_per_K": -0.12, "zero_point_shift_meV": -23, "shift_at_300_K_meV": -45}, "valence_edge_at_a_fixed_lattice": {"at": "Γ", "slope_at_300_K_meV_per_K": 0.01, "zero_point_shift_meV": 14, "shift_at_300_K_meV": 13}, "conduction_edge_at_a_fixed_lattice": {"at": "Γ", "slope_at_300_K_meV_per_K": -0.14, "zero_point_shift_meV": -28, "shift_at_300_K_meV": -56}, "frohlich_coupling": {"hole": 0.45, "electron": 0.19}, "frohlich_binding_meV": {"hole": 13, "electron": 5}, "frohlich_mass_m_e": {"hole": 0.71, "electron": 0.11}, "mean_electronic_permittivity": 9.6, "mean_static_permittivity": 12.5, "mean_polar_phonon_meV": 28, "mean_phonon_meV": 22, "rms_displacement_along_one_axis_pm": {"S": {"0 K": 5.1, "300 K": 10.2}, "Cu": {"0 K": 5.5, "300 K": 13.6}, "Ge": {"0 K": 4.1, "300 K": 9.2}, "Cd": {"0 K": 4.6, "300 K": 12.6}, "Te": {"0 K": 3.9, "300 K": 10.3}}, "volume_change_in_a_learned_potential_percent": {"0 K": 0.61, "300 K": 1.16}, "axes_change_at_300_K_in_a_learned_potential_percent": {"a": 0.33, "b": 0.19, "c": 0.74}}, "ground_state": {"method": "r²SCAN", "program": "our DFT code", "energy_above_hull_meV_per_atom": 41, "band_gap_eV": 0.5, "band_gap_with_spin_orbit_eV": 0.49, "magnetic_order": "none"}, "notes_on_the_results": {"notes": ["A second learned potential, PET-MAD, gives its own expansion, likewise of a structure that it relaxed, which moves the gap by −20 meV at 0 K and −39 meV at 300 K, with a slope of −0.103 meV/K.", "Halving that mesh moves the shifts at 0 and 300 K by 7 and 2 meV, and the slope by 0.02 meV/K.", "In VASP's runs for the vibrations, the gap between the wave vectors of the ground state's edges is 0.50 eV before any shift."]}, "run_times": {"this_property": ["Our DFT code, r²SCAN DFPT permittivity and Born charges with their ground state (8 atoms, 245 k-points, further k-points of its own for the field's response): 1.9 min on 16 vCPUs (AMD EPYC).", "The learned potential PET-OMAD, relaxation, and quasi-harmonic phonons in supercells (8-atom unit cell): 2.3 min on 4 vCPUs (AMD EPYC).", "Our DFT code, r²SCAN single point, 7 runs (8 atoms, 245 k-points): 21 to 30 s each on 4 vCPUs (AMD EPYC), summing to 2.9 min.", "Our DFT code, r²SCAN single point with band energies, 7 runs (8 atoms, 128 k-points, bands at 73 k-points): 20 to 23 s each on 4 vCPUs (AMD EPYC), summing to 2.5 min.", "The learned potential PET-MAD, relaxation, and quasi-harmonic phonons in supercells (8-atom unit cell): 2.7 min on 4 vCPUs (AMD EPYC).", "Our DFT code, r²SCAN single point with band energies, 3 runs (8 atoms, 128 k-points): from 19 s (bands at 6 k-points) to 32 s (bands at 15 k-points) on 4 vCPUs (AMD EPYC), summing to 79 s."]}}